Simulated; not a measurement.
{"material": "amorphous Ge₂₉Ga₁₈Te₅₃", "family": "selector and phase-change alloys", "design": {"base": "Te", "second": "Ga", "second_percent": 18, "third": "Ge", "third_percent": 29, "fourth": null, "fourth_percent": 0}, "nominal_atomic_percent": {"Ga": 18.0, "Ge": 29.0, "Te": 53.0}, "method": "One cell of this glass, which learned potentials quenched from the melt and DFT then relaxed. One cell's values scatter about the glass's. The melts were cooled under a load, which was chosen to bring six trial glasses near their measured densities. So fast a quench leaves more disorder than a real glass has, and the composition may really crystallise or unmix. VASP then calculated the cells in r²SCAN+rVV10 at one k-point, without spin. A cell counts as relaxed if no force is over 0.15 eV/Å. A learned potential proposes how the ions follow a strain or a field, and directions in which it slides are pinned. That can leave one cell's modulus a fifth too high. The moduli are Voigt's averages, an upper bound. Neighbours are counted within 0.4 Å of the sum of their covalent radii but not across four-membered rings, and their means are over the atoms. The mean bond length averages each kind of bond's median. The formation energy is from the elements' crystals and molecules, whose runs had their own cutoff and k-meshes, with no correction. The electrons' responses are plain r²SCAN's. The spectrum is of independent electrons on a finer mesh, with the empty bands raised by HSE06's shift. Tauc's line is fitted where α is 100,000 to 400,000 per cm. The index is at 1550 nm, from that spectrum alone. The index leaves out the defects' absorption, below the Tauc gap or under 0.25 eV in r²SCAN. A nearly gapless cell's index can be a fifth from the others'.", "check_against_measurements": {"summary": "Against measurements on chalcogenide films and glasses, this method's mean error, and its root-mean-square error in a change, were: density 3% low and 4% (32 cases, and 1 with no value); Young's modulus 14% low and 20% (32 cases); index 7% high and 11% (18 cases); dielectric constant κ 4% high and 24% (8 cases, and 2 with no value); Tauc gap 22% low and 29% (27 cases). Over amorphous materials of all sorts, they were 1% high and 2% for 50 bond lengths, and 1% high and 13% for 53 coordination numbers. Between like materials the Tauc gap did no better than predicting no change. There were too few cases to judge dielectric constant κ. No formation energy or thermal conductivity was compared.", "properties": {"density": {"bar": "met", "least_change_taken_as_resolved": "10%"}, "Young's modulus": {"bar": "missed, with an error in a change of 20%, against a bar of 13% and 44% for predicting no change", "least_change_taken_as_resolved": "22%"}, "refractive index": {"bar": "missed, with an error in a change of 11%, against a bar of 3.5% and 22% for predicting no change", "least_change_taken_as_resolved": "13%"}, "mean bond length": {"bar": "missed, with an error in a change of 2.7% among films, against a bar of 2% and 22% for predicting no change", "least_change_taken_as_resolved": "4%"}, "mean coordination number": {"bar": "missed, with an error in a change of 13% (15% among films), against a bar of 10% and 69% for predicting no change", "least_change_taken_as_resolved": "17%"}}, "failed": {"Tauc gap, between like materials": "an error in a change of 29%, against a bar of 9% and 24% for predicting no change"}}, "atoms_in_the_cell": {"Ga": 18, "Ge": 29, "Te": 53}, "density_g_per_cm3": 5.454, "youngs_modulus_gpa": 30.19, "mean_coordination": 3.14, "mean_bond_length_angstrom": 2.668, "formation_energy_ev_per_atom": -0.084, "bulk_modulus_gpa": 22.415, "shear_modulus_gpa": 11.834, "failures": [], "structure_from_the_learned_potential": {"cubic_cell_side_angstrom": 14.591, "positions_angstrom": {"Ga": [[10.961, 11.81, 2.242], [8.031, 8.987, 2.529], [2.425, 3.395, 4.815], [4.482, 9.959, 3.738], [14.309, 7.632, 0.094], [0.552, 13.026, 4.882], [13.963, 5.077, 12.558], [8.88, 1.814, 12.742], [2.941, 10.94, 10.788], [3.449, 5.441, 13.79], [4.998, 3.956, 2.758], [2.418, 6.692, 10.15], [6.364, 8.348, 11.603], [2.607, 13.303, 13.727], [11.093, 13.368, 10.828], [1.951, 6.932, 2.936], [11.962, 0.568, 4.33], [8.182, 2.591, 6.077]], "Ge": [[4.411, 3.786, 7.468], [11.863, 10.89, 0.12], [1.037, 6.234, 6.445], [2.903, 12.735, 5.767], [8.431, 2.58, 3.566], [7.513, 13.247, 4.358], [13.522, 12.231, 13.109], [10.122, 5.571, 11.805], [9.674, 9.87, 5.958], [5.704, 14.019, 11.839], [10.243, 9.201, 13.693], [6.095, 4.944, 10.424], [1.276, 10.637, 1.704], [9.848, 9.665, 10.049], [11.178, 11.448, 4.693], [1.078, 13.447, 8.785], [10.976, 7.97, 11.679], [10.737, 4.862, 4.873], [13.201, 13.405, 7.83], [6.744, 0.769, 9.613], [9.441, 5.647, 7.67], [8.574, 4.913, 9.928], [5.366, 0.582, 1.019], [14.511, 5.494, 3.046], [3.774, 11.028, 7.4], [14.147, 0.089, 12.293], [0.415, 12.911, 2.442], [11.678, 2.428, 12.212], [7.911, 12.712, 11.895]], "Te": [[12.717, 0.712, 10.109], [13.428, 9.441, 1.762], [12.241, 4.495, 10.547], [5.061, 12.641, 14.309], [12.678, 11.299, 10.814], [3.003, 0.128, 7.45], [4.501, 12.611, 3.675], [7.426, 11.177, 6.706], [13.098, 6.307, 5.14], [11.207, 9.016, 7.875], [8.637, 7.832, 4.799], [4.552, 6.29, 8.67], [5.075, 11.894, 9.552], [5.556, 8.633, 1.818], [3.489, 3.405, 0.705], [1.918, 4.65, 11.742], [13.907, 2.312, 13.719], [9.601, 7.578, 0.971], [10.17, 13.69, 5.652], [0.31, 7.291, 8.784], [12.541, 13.971, 2.001], [9.865, 3.991, 13.942], [10.644, 3.162, 7.007], [2.011, 14.539, 11.28], [1.351, 11.058, 13.101], [7.747, 10.262, 13.126], [7.976, 0.441, 2.111], [2.38, 7.617, 0.404], [0.413, 2.983, 3.218], [13.121, 5.433, 0.758], [8.318, 11.612, 2.209], [8.983, 2.192, 10.104], [7.464, 4.666, 2.351], [14.055, 0.657, 5.964], [3.782, 5.733, 4.348], [9.946, 13.92, 13.251], [1.381, 10.738, 8.651], [3.678, 8.601, 11.692], [4.502, 1.882, 4.295], [1.678, 0.147, 1.105], [4.757, 2.714, 10.007], [6.764, 0.596, 6.967], [7.083, 4.884, 6.588], [1.514, 3.706, 7.278], [8.96, 12.764, 9.469], [11.09, 2.778, 3.078], [1.891, 9.342, 4.165], [5.476, 9.208, 6.17], [6.301, 1.697, 13.248], [13.66, 7.877, 12.172], [7.774, 8.003, 9.439], [13.521, 11.12, 5.863], [6.027, 5.925, 12.914]]}}, "structure_relaxed_by_dft": {"cubic_cell_side_angstrom": 14.554, "positions_angstrom": {"Ga": [[10.923, 11.852, 2.036], [7.947, 8.963, 2.38], [2.416, 3.408, 4.867], [4.402, 9.957, 3.631], [13.983, 7.39, 0.394], [0.458, 13.073, 4.882], [14.115, 5.155, 12.266], [8.765, 1.688, 12.704], [2.876, 10.76, 10.689], [3.477, 5.381, 13.754], [5.04, 4.029, 2.826], [2.604, 6.786, 10.146], [6.437, 8.318, 11.557], [2.523, 13.241, 13.612], [11.063, 13.193, 10.665], [1.833, 6.913, 3.079], [11.913, 0.542, 4.324], [8.2, 2.55, 6.108]], "Ge": [[4.449, 3.789, 7.394], [11.903, 10.865, 14.524], [1.187, 6.284, 6.698], [2.86, 12.759, 5.706], [8.422, 2.581, 3.583], [7.504, 13.283, 4.127], [13.46, 12.139, 12.862], [10.131, 5.442, 11.932], [9.622, 9.85, 5.759], [5.577, 13.906, 11.722], [10.306, 9.142, 13.492], [6.12, 4.919, 10.335], [1.34, 10.696, 1.672], [9.79, 9.642, 9.994], [11.142, 11.418, 4.479], [1.126, 13.419, 8.793], [11.009, 7.789, 11.522], [10.838, 4.856, 5.072], [13.225, 13.351, 7.958], [6.739, 0.73, 9.574], [9.575, 5.529, 7.72], [8.62, 4.861, 9.974], [5.292, 0.548, 0.992], [14.327, 5.564, 3.359], [3.795, 11.009, 7.275], [13.861, 0.221, 12.433], [0.439, 12.962, 2.417], [12.091, 2.413, 12.774], [7.805, 12.611, 11.811]], "Te": [[12.602, 0.631, 9.964], [13.43, 9.562, 1.768], [12.22, 4.294, 10.624], [4.979, 12.539, 14.16], [12.712, 11.132, 10.556], [3.107, 0.11, 7.485], [4.432, 12.616, 3.57], [7.356, 11.237, 6.393], [13.195, 6.261, 5.603], [11.112, 9.117, 7.755], [8.589, 7.773, 4.629], [4.646, 6.319, 8.57], [5.017, 11.746, 9.498], [5.444, 8.65, 1.679], [3.622, 3.365, 0.745], [2.103, 4.665, 11.586], [14.166, 3.351, 14.123], [9.253, 7.486, 0.607], [10.087, 13.608, 5.525], [0.337, 7.28, 9.028], [12.52, 14.02, 1.939], [9.837, 3.72, 13.991], [10.686, 3.002, 7.05], [1.791, 0.01, 11.257], [1.317, 10.955, 13.024], [7.79, 10.191, 13.092], [8.048, 0.572, 1.901], [2.132, 7.364, 0.491], [0.405, 3.06, 3.26], [12.361, 5.865, 1.701], [8.253, 11.611, 2.021], [8.968, 2.159, 10.103], [7.504, 4.732, 2.416], [13.935, 0.701, 6.022], [3.767, 5.78, 4.415], [9.922, 13.785, 13.098], [1.41, 10.625, 8.489], [3.775, 8.586, 11.822], [4.509, 1.917, 4.282], [1.654, 0.219, 0.977], [4.791, 2.676, 9.927], [6.817, 0.524, 6.949], [7.195, 4.889, 6.592], [1.584, 3.668, 7.382], [8.891, 12.411, 9.4], [11.105, 2.795, 3.17], [1.839, 9.375, 4.146], [5.488, 9.189, 6.02], [6.188, 1.635, 13.14], [13.623, 7.778, 12.403], [7.69, 8.099, 9.302], [13.457, 11.032, 5.624], [6.081, 5.884, 12.861]]}}, "run_times": ["melt and quench on a learned NEP in LAMMPS, and an anneal on PET-MAD-S 1.6, 6 runs (100 atoms): 785 to 1,007 s each on 4 vCPUs (AMD EPYC, Intel Xeon).", "r²SCAN+rVV10 relaxation in VASP, 6 runs (100 atoms): 436 to 1,224 s each on 16 vCPUs (AMD EPYC, Intel Xeon).", "r²SCAN response to a field in VASP, 4 runs (100 atoms): 2,347 to 3,104 s each on 16 vCPUs (AMD EPYC, Intel Xeon).", "r²SCAN+rVV10 force constants in VASP, 4 runs (100 atoms): 535 to 717 s each on 16 vCPUs (Intel Xeon).", "r²SCAN+rVV10 elastic constants in VASP, 6 runs (100 atoms): 504 to 1,364 s each on 16 vCPUs (AMD EPYC, Intel Xeon).", "HSE06 levels in VASP, 4 runs (100 atoms): 211 to 276 s each on 16 vCPUs (AMD EPYC, Intel Xeon).", "r²SCAN optical spectrum in VASP, 4 runs (100 atoms): 398 to 516 s each on 16 vCPUs (AMD EPYC, Intel Xeon)."]}